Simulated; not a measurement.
{"formula": "CuFeSe2", "space_group": "P-42m", "property": "the gap and the moments in a hybrid functional", "method": {"name": "a hybrid functional, starting from the crystal as relaxed in r²SCAN", "program": "dft", "settings": {"hybrid": "r2SCANh"}, "run_in": "r²SCANh", "as_run": ["The DFT code calculated the crystal as relaxed in r²SCAN, with no atom moved and in its magnetic order, in r²SCANh, which has 10% exact exchange at every range, with the rest of exchange and correlation from r²SCAN."], "in_general": "Bands and any moments are made self-consistent in the hybrid from the ground state's magnetic order, with atoms held and without spin–orbit coupling. The less a crystal screens, the more exact exchange it needs. In our tests against 125 nonmagnetic solids' measured gaps, HSE06 was mostly nearer where PBE0 gave under 5 eV, which averaged 0.5 too wide. PBE0 was nearer above. Beyond 6.5 eV both fell short. The DFT code gives the levels and the moments, and our own scripts find the band edges among them.", "caveats": ["X-rays barely tell Cu from Fe. Here Fe is on two sites in equal numbers, as Mössbauer spectra show. The structure was published in P-42c, but lies within 0.1 Å of one in P-42m with half the cell."]}, "notes": ["The DFT code calculated the crystal as relaxed in r²SCAN, with no atom moved and in its magnetic order, in r²SCANh, which has 10% exact exchange at every range, with the rest of exchange and correlation from r²SCAN."], "structure": {"cell": {"a": 5.54, "c": 5.595}, "sites": [["Cu", "2e", 0.5, 0, 0], ["Fe", "1a", 0, 0, 0], ["Fe", "1c", 0, 0, 0.5], ["Se", "4n", 0.2474, 0.2474, 0.2536]], "relaxed_in": "r²SCAN", "starting_structure": "a guess, made by exchanging Cu and Fe in an entry of the Crystallography Open Database"}, "values": {"band_gap_by_r²SCANh_in_eV": 1.42}, "notes_on_the_results": {"notes": ["Band gap (r²SCANh): 1.42 eV, indirect. The least direct gap is 1.49 eV. That is in the zone of the magnetic cell, which is twice as large as the crystal's primitive cell and folds its bands. r²SCAN's own gap is 0.58 eV, and its least direct gap is 0.86 eV.", "Moments in r²SCANh: Fe2 3.51 (3.29 before), Fe1 3.41 (3.18 before) μB, with a net moment of 0.00 μB per formula unit."]}, "run_times": {"this_calculation": ["r²SCANh single point (16 atoms, 24 k-points, spin-polarised): 67 s on 16 vCPUs (Intel Xeon).", "r²SCANh single point with band energies (16 atoms, 24 k-points, bands at 8 k-points, spin-polarised): 1.8 min on 16 vCPUs (AMD EPYC).", "Together these used 47 vCPU-minutes."]}}